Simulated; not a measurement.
{"formula": "Na2MgNiF6", "space_group": "P2_1/c", "property": "refractive index and optical absorption", "method": {"name": "r²SCAN+U by independent particles, moved to HSE06's gap, without excitons, local fields, phonons or spin–orbit coupling", "program": "dft", "known_error": "We have no test on magnets, and in our tests on 54 other crystals with direct gaps over 1.2 eV, it missed the refractive index measured below the gap by 3% on average."}, "notes": ["In a magnet one shift for all transitions is crude, and those within an ion's own shell, which colour many such crystals, are missing.", "The onsets share the error of HSE06's gap. In our tests on 44 magnetic insulators of 3d metals, HSE06 missed the measured gap, mostly an edge of absorption, by 0.7 eV on average, and was usually too wide.", "Coordinates of k are in the reciprocal axes of the conventional cell.", "The remaining notes are on the crystal's structure and ground state.", "In our tests on five chlorides and bromides, the gap in r²SCAN with a U was up to 1.5 eV too narrow. We have tested no fluoride, whose gap may be several eV too narrow.", "r²SCAN+U can choose the wrong magnetic order, or give one to a crystal that really has none."], "caution": "Some of these results are doubtful; see the notes after them.", "values": {"refractive_index_at_long_wavelengths": 1.41, "electronic_permittivity": 2.0, "refractive_index_at_589_nm": 1.42, "birefringence_at_long_wavelengths": 0.001, "birefringence_at_589_nm": 0.001, "abbe_number": 94, "onset_of_direct_absorption_at_1_per_μm_eV": 7.02, "onset_above_band_gap_eV": 0.42, "onset_of_direct_absorption_at_10_per_μm_eV": 8.28, "direct_absorption_at_589_nm_per_μm": 0, "efficiency_of_an_ideal_solar_cell_0.5_μm_thick_by_direct_absorption_percent": 0.0}, "structure": {"cell": {"a": 5.326, "b": 5.509, "c": 9.303, "beta": 124.8}, "sites": [["Na", "4e", 0.2658, 0.0565, 0.75], ["Mg", "2a", 0, 0, 0], ["Ni", "2d", 0.5, 0, 0.5], ["F", "4e", 0.148, 0.0333, 0.2482], ["F", "4e", 0.2493, 0.7042, 0.0526], ["F", "4e", 0.3511, 0.2003, 0.052]], "relaxed_in": "r²SCAN+U (U = 2.4 eV on Ni)", "starting_structure": "a calculated one from the Alexandria database"}, "ground_state": {"method": "r²SCAN+U", "program": "dft", "energy_above_hull_meV_per_atom": 3, "magnetic_order": "antiferromagnetic", "kind_of_order_is_decided_in_this_method": false}, "notes_on_the_results": {"notes": ["Every transition is moved up by 1.11 eV, which makes the least direct gap 6.60 eV, as in HSE06. That is also its band gap.", "The transition across r²SCAN+U's least direct gap, at the zone-boundary point k = (0.5, 0.5, −0.5), is forbidden or nearly so: its Kane energy 2|p|²/m is under 0.01 eV. No transition at that point up to 3.0 eV higher has a mean Kane energy of 1 eV.", "Direct absorption that is under 1 per μm, but can still matter in a thick piece, begins at the least direct gap of 6.60 eV.", "Some polarisation reaches 1 per μm at 6.78 eV, but from 7.11 to 7.47 eV none does, and only at 7.50 eV do they all. The first polarisation lies along b and the last along b, 0° apart. In between, the strongest absorption falls back to 0.00 per μm, at 7.28 eV.", "Up to 14 eV, the mean ε₂, smoothed by 0.1 eV, has peaks of 0.87 at 8.4 eV and 1.3 at 9.8 eV.", "A weaker band lies below the main absorption, and the onset at 1 per μm may be either's.", "The remaining notes are on the crystal's structure and ground state.", "The magnetic order is undecided, since the lowest states are too close to rank with confidence.", "The gap depends on the order: in r²SCAN+U and on the same k-points, another state, with a net moment of 2.0 μB per formula unit, has a gap that is 0.08 eV narrower."]}, "run_times": {"this_property": ["HSE06 single point with band energies (20 atoms, 24 k-points, bands at 5 k-points, spin-polarised): 95 s on 16 vCPUs (Intel Xeon).", "r²SCAN+U single point with independent-particle optics (20 atoms, 200 k-points, 100-point k-mesh for the optics, 151 bands, k·p interpolation between the k-points, spin-polarised): 87 s on 16 vCPUs (Intel Xeon).", "r²SCAN+U single point with independent-particle optics (20 atoms, 200 k-points, 1 k-point for the optics, 45 empty bands, spin-polarised): 2.0 min on 16 vCPUs (Intel Xeon).", "Together these used 81 vCPU-minutes."]}}